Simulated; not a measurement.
{"formula": "Sr2LuNbO6", "space_group": "P2_1/c", "property": "phonon spectrum", "method": {"name": "harmonic phonons by finite displacements in r²SCAN", "program": "The DFT code for the forces and phonopy 4.13 for the interpolation, with our own scripts for the force constants and sums", "known_error": "In our tests of r²SCAN on insulators without moments, the highest optical frequency at Γ, without any longitudinal shift, was typically 1.3% from the measured one (91 crystals) and the entropy at 298 K 1.2% (62), with nine in ten within about 6 and 4%, but one soft polar mode was 30% too low."}, "notes": ["The force constants are from frozen waves at 8 distinct wavevectors, on a superlattice that is at least 11 Å across.", "The LO–TO splitting is from Born charges and ε∞ found by perturbation theory with r²SCAN.", "The sums over the modes are given whether or not the crystal survives to each temperature, and leave out anharmonicity and thermal expansion.", "An instability between the calculated wavevectors could be missed, as could a weak one to a uniform strain.", "The Debye temperature is that of a Debye spectrum with the same mean frequency, and can lie far from the usual one, which rests on the sound waves.", "The dispersion's lines are in the reciprocal axes of the conventional cell, and run from Γ up to the wave that doubles the primitive cell. A point with * is interpolated, which is least sure for the lowest branches, and can make a real mode imaginary. At ζ = 0 the longitudinal modes have their shift for that direction.", "Wavevectors q are in the reciprocal axes of the conventional cell.", "The remaining notes are on the crystal's structure and ground state.", "In a wide-gap oxide of Ti, V, Nb, Ta, Mo or W, the gap in r²SCAN is typically 0 to 15% below the measured edge of absorption, by our tests."], "caution": "The crystal's structure or ground state is in some doubt; see the notes after the results.", "values": {"has_imaginary_modes": false, "highest_frequency_cm-1": 792, "optical_frequencies_at_gamma_cm-1": [87, 88, 100, 100, 104, 109, 113, 115, 117, 124, 130, 138, 138, 143, 146, 149, 158, 169, 170, 175, 176, 188, 195, 198, 233, 235, 240, 244, 260, 262, 276, 286, 303, 310, 311, 319, 339, 362, 367, 376, 403, 415, 422, 435, 448, 497, 507, 510, 517, 523, 525, 555, 556, 562, 707, 776, 792], "frequencies_at_zone_boundary_cm-1": {"q = (0, 0, 1/2)": [62, 62, 63, 63, 98, 98, 106, 106, 115, 115, 120, 120, 126, 126, 139, 139, 149, 149, 160, 160, 172, 172, 182, 182, 200, 200, 212, 212, 239, 239, 254, 254, 270, 270, 296, 296, 315, 315, 334, 334, 387, 387, 406, 406, 429, 429, 434, 434, 503, 503, 522, 522, 539, 539, 558, 558, 715, 715, 782, 782], "q = (1/2, 1/2, 1/2)": [65, 65, 80, 80, 94, 94, 100, 100, 105, 105, 110, 110, 115, 115, 122, 122, 143, 143, 177, 177, 186, 186, 191, 191, 208, 208, 229, 229, 239, 239, 258, 258, 282, 282, 302, 302, 342, 342, 359, 359, 368, 368, 372, 372, 437, 437, 449, 449, 505, 505, 508, 508, 521, 521, 562, 562, 706, 706, 777, 777], "q = (1/2, 0, 0)": [68, 77, 78, 80, 87, 93, 93, 98, 100, 106, 106, 113, 133, 143, 149, 151, 160, 163, 175, 176, 180, 184, 185, 190, 198, 202, 211, 211, 226, 227, 253, 257, 276, 284, 298, 314, 328, 339, 343, 357, 357, 360, 385, 394, 444, 446, 446, 448, 524, 525, 533, 534, 536, 537, 542, 547, 736, 739, 769, 770], "q = (0, 1/2, 1/2)": [71, 71, 83, 83, 88, 88, 95, 95, 103, 103, 112, 112, 143, 143, 166, 166, 167, 167, 178, 178, 180, 180, 190, 190, 201, 201, 209, 209, 247, 247, 254, 254, 271, 271, 302, 302, 340, 340, 358, 358, 368, 368, 389, 389, 430, 430, 433, 433, 528, 528, 535, 535, 539, 539, 546, 546, 739, 739, 769, 769], "q = (1/2, 0, 1/2)": [74, 74, 80, 80, 92, 92, 95, 95, 104, 104, 118, 118, 130, 130, 144, 144, 154, 154, 169, 169, 182, 182, 183, 183, 204, 204, 210, 210, 246, 246, 252, 252, 271, 271, 313, 313, 329, 329, 337, 337, 368, 368, 389, 389, 443, 443, 451, 451, 513, 513, 525, 525, 537, 537, 552, 552, 726, 726, 775, 775], "q = (0, 1/2, 0)": [81, 81, 83, 83, 89, 89, 95, 95, 101, 101, 121, 121, 126, 126, 154, 154, 156, 156, 178, 178, 182, 182, 187, 187, 205, 205, 223, 223, 246, 246, 260, 260, 284, 284, 300, 300, 320, 320, 343, 343, 380, 380, 396, 396, 420, 420, 441, 441, 512, 512, 533, 533, 542, 542, 549, 549, 726, 726, 773, 773], "q = (1/2, 1/2, 0)": [81, 81, 85, 85, 92, 92, 95, 95, 103, 103, 107, 107, 116, 116, 120, 120, 172, 172, 174, 174, 181, 181, 192, 192, 212, 212, 225, 225, 248, 248, 264, 264, 289, 289, 305, 305, 339, 339, 349, 349, 368, 368, 372, 372, 437, 437, 449, 449, 506, 506, 514, 514, 543, 543, 550, 550, 717, 717, 772, 772]}, "dispersion_cm-1": {"(ζ, 0, 0)": {"ζ = 0": [0, 0, 0, 87, 91, 100, 100, 105, 109, 113, 115, 117, 127, 130, 138, 139, 145, 146, 149, 158, 169, 174, 175, 188, 193, 195, 226, 233, 235, 244, 252, 261, 262, 276, 286, 303, 311, 314, 339, 361, 367, 376, 403, 415, 422, 424, 435, 448, 497, 507, 510, 522, 523, 555, 556, 562, 707, 712, 776, 792], "ζ = 1/4*": [49, 57, 81, 83, 93, 94, 99, 103, 105, 112, 117, 123, 126, 131, 136, 143, 145, 157, 160, 160, 165, 184, 184, 191, 196, 208, 217, 219, 235, 245, 249, 259, 277, 278, 304, 309, 309, 317, 333, 342, 367, 381, 389, 405, 432, 439, 443, 447, 508, 511, 521, 527, 536, 549, 551, 557, 718, 720, 775, 786], "ζ = 1/2": [68, 77, 78, 80, 87, 93, 93, 98, 100, 106, 106, 113, 133, 143, 149, 151, 160, 163, 175, 176, 180, 184, 185, 190, 198, 202, 211, 211, 226, 227, 253, 257, 276, 284, 298, 314, 328, 339, 343, 357, 357, 360, 385, 394, 444, 446, 446, 448, 524, 525, 533, 534, 536, 537, 542, 547, 736, 739, 769, 770]}, "(0, ζ, 0)": {"ζ = 0": [0, 0, 0, 87, 88, 100, 102, 104, 109, 113, 115, 117, 124, 130, 138, 143, 143, 146, 149, 158, 170, 175, 176, 186, 192, 198, 225, 234, 235, 240, 250, 260, 262, 286, 288, 310, 311, 319, 339, 362, 367, 374, 399, 403, 415, 422, 437, 448, 497, 510, 517, 523, 525, 555, 556, 562, 707, 709, 776, 792], "ζ = 1/4*": [49, 50, 77, 86, 92, 93, 99, 103, 111, 112, 113, 117, 125, 129, 132, 136, 151, 155, 164, 170, 176, 181, 189, 190, 191, 199, 224, 234, 244, 249, 253, 262, 266, 283, 290, 308, 316, 324, 332, 357, 366, 377, 406, 407, 411, 416, 439, 446, 511, 512, 518, 522, 530, 552, 555, 559, 715, 715, 772, 788], "ζ = 1/2": [81, 81, 83, 83, 89, 89, 95, 95, 101, 101, 121, 121, 126, 126, 154, 154, 156, 156, 178, 178, 182, 182, 187, 187, 205, 205, 223, 223, 246, 246, 260, 260, 284, 284, 300, 300, 320, 320, 343, 343, 380, 380, 396, 396, 420, 420, 441, 441, 512, 512, 533, 533, 542, 542, 549, 549, 726, 726, 773, 773]}, "(0, 0, ζ)": {"ζ = 0": [0, 0, 0, 87, 89, 100, 100, 106, 109, 113, 115, 117, 130, 135, 138, 139, 144, 146, 149, 158, 169, 174, 175, 188, 194, 195, 230, 233, 235, 244, 245, 262, 265, 276, 286, 303, 310, 319, 339, 361, 367, 376, 403, 412, 415, 422, 435, 448, 498, 507, 510, 523, 525, 555, 556, 562, 707, 712, 776, 792], "ζ = 1/4*": [34, 35, 65, 81, 83, 97, 100, 102, 109, 117, 120, 126, 129, 132, 139, 142, 144, 145, 151, 160, 168, 174, 177, 190, 190, 199, 217, 229, 234, 246, 247, 260, 266, 273, 288, 306, 309, 318, 330, 353, 372, 389, 400, 417, 418, 422, 435, 444, 499, 506, 517, 524, 526, 551, 556, 560, 710, 714, 778, 789], "ζ = 1/2": [62, 62, 63, 63, 98, 98, 106, 106, 115, 115, 120, 120, 126, 126, 139, 139, 149, 149, 160, 160, 172, 172, 182, 182, 200, 200, 212, 212, 239, 239, 254, 254, 270, 270, 296, 296, 315, 315, 334, 334, 387, 387, 406, 406, 429, 429, 434, 434, 503, 503, 522, 522, 539, 539, 558, 558, 715, 715, 782, 782]}}, "density_of_states": {"bin_width_cm-1": 40, "percent_of_modes": [0, 4, 15, 10, 12, 6, 8, 5, 6, 6, 4, 3, 4, 9, 0, 0, 0, 1, 2, 3]}, "mean_frequency_cm-1": 298, "mean_frequency_by_element_cm-1": {"Sr": 129, "Lu": 143, "Nb": 254, "O": 388}, "debye_temperature_of_the_mean_frequency_K": 573, "widest_gap_cm-1": 143, "branch_groups": [{"branches": 48, "range_cm-1": [0, 451], "kinetic_energy_percent": {"O": 51, "Sr": 25, "Lu": 12, "Nb": 12}}, {"branches": 8, "range_cm-1": [497, 563], "kinetic_energy_percent": {"O": 97}}, {"branches": 2, "range_cm-1": [706, 739], "kinetic_energy_percent": {"O": 93}}, {"branches": 2, "range_cm-1": [769, 792], "kinetic_energy_percent": {"O": 99}}], "zero_point_energy_meV_per_atom": 55.5, "vibrational_free_energy_meV_per_atom": {"50 K": 55, "100 K": 53, "200 K": 41, "298 K": 21, "600 K": -80, "1000 K": -271}, "vibrational_entropy_J_per_K_mol_atoms": {"50 K": 1.8, "100 K": 6.7, "200 K": 16.2, "298 K": 23.8, "600 K": 39.3, "1000 K": 51.6}, "isochoric_heat_capacity_J_per_K_mol_atoms": {"50 K": 4.2, "100 K": 10.2, "200 K": 17.2, "298 K": 20.4, "600 K": 23.6, "1000 K": 24.4}, "isochoric_specific_heat_at_298_K_J_per_g_K": 0.379, "mean_on_site_force_constant_N_per_m": {"Sr": 106, "Lu": 265, "Nb": 444, "O": 173}, "rms_displacement_along_one_axis_at_298_K_Å": {"Sr": 0.087, "Lu": 0.061, "Nb": 0.057, "O": 0.09}, "rms_displacement_along_one_axis_at_0_K_Å": {"Sr": 0.042, "Lu": 0.029, "Nb": 0.031, "O": 0.06}, "rms_displacement_by_axis_at_298_K_Å": {"Sr": {"a": 0.085, "b": 0.089, "c": 0.087}, "Lu": {"a": 0.061, "b": 0.06, "c": 0.062}, "Nb": {"a": 0.057, "b": 0.057, "c": 0.057}, "O": {"a": 0.088, "b": 0.092, "c": 0.09}}}, "structure": {"cell": {"a": 5.774, "b": 5.826, "c": 10.004, "beta": 125.1}, "sites": [["Sr", "4e", 0.2569, 0.0327, 0.7498], ["Lu", "2a", 0, 0, 0], ["Nb", "2d", 0.5, 0, 0.5], ["O", "4e", 0.1878, 0.0193, 0.2625], ["O", "4e", 0.2648, 0.7023, 0.0383], ["O", "4e", 0.3402, 0.2255, 0.0407]], "relaxed_in": "r²SCAN", "starting_structure": "a calculated one from the Materials Project"}, "ground_state": {"method": "r²SCAN", "program": "dft", "energy_above_hull_meV_per_atom": 0, "magnetic_order": "none"}, "notes_on_the_results": {"notes": ["The optical frequencies at Γ are without the shift of the longitudinal modes, which takes none above the highest.", "The zone's boundary is listed only where a wave doubles the cell. The softest mode there has 39% of its kinetic energy on Lu, 33% on Sr, 15% on O and 14% on Nb.", "The remaining notes are on the crystal's structure and ground state.", "Learned potentials relaxed some other structures of this formula and put them higher, and DFT didn't calculate them, so one may still be lower."]}, "run_times": {"this_property": ["r²SCAN single point, 37 runs (20 atoms, 32 k-points): 18 to 24 s each on 4 vCPUs (AMD EPYC), summing to 13 min.", "r²SCAN single point, 108 runs (40 atoms, 16 k-points): 12 to 20 s each on 16 vCPUs (AMD EPYC), summing to 27 min.", "r²SCAN DFPT permittivity and Born charges with their ground state (20 atoms, 36 k-points, further k-points of its own for the field's response): 19 s on 16 vCPUs (AMD EPYC).", "phonopy, phonon spectrum and thermal properties from given force constants (20 atoms): 6 s on 4 vCPUs (AMD EPYC).", "phonopy, phonon density of states from given force constants (20 atoms): 2 s on 4 vCPUs (AMD EPYC).", "phonopy, phonon dispersion from given force constants (20 atoms): 2 s on 4 vCPUs (AMD EPYC).", "Together these used 8.3 vCPU-hours."]}}